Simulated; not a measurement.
{"formula": "Cs5TlCl6", "space_group": "C2/m", "property": "spin–orbit splittings at the band edges", "method": {"name": "r²SCAN with spin–orbit coupling", "program": "dft", "known_error": "In our tests on 11 semiconductors with no atom heavier than tellurium, r²SCAN's split-off energies were typically 5% under the measured ones (in Carrier and Wei, arXiv:cond-mat/0403409), while its gaps are usually too narrow, and its spin splittings have had only one test against measurement (Sakano et al., arXiv:1205.3005)."}, "notes": ["The bands, and so the gap, were made self-consistent with spin–orbit coupling, with no atom moved.", "The crystal has an inversion, which with time reversal keeps every level twofold, so no band's spins are split.", "The ground state's gap with the coupling is from another run, whose band edges were sought in another way.", "Coordinates of k are in the reciprocal axes of the conventional cell.", "The remaining notes are on the crystal's structure and ground state.", "Without spin–orbit coupling, the gap in r²SCAN+rVV10 of a halide of Tl or Pb is typically about 10% too narrow.", "With spin–orbit coupling a gap in r²SCAN+rVV10 is usually too narrow, so it needn't be nearer the real one than the gap without."], "values": {"r²SCAN_gap_without_the_coupling_eV": 5.11, "r²SCAN_gap_with_the_coupling_eV": 4.61, "valence_top_at": "zone-boundary point k = (0, 0, 0.5)", "conduction_bottom_at": "zone-boundary point k = (0, 0, 0.5)", "valence_spin_splitting_meV": 0, "valence_spin_splitting_coefficient_α_eV_Å": 0, "conduction_spin_splitting_meV": 0, "conduction_spin_splitting_coefficient_α_eV_Å": 0}, "structure": {"cell": {"a": 8.364, "b": 14.477, "c": 8.352, "beta": 109.53}, "sites": [["Cs", "2a", 0, 0, 0], ["Cs", "4g", 0, 0.3303, 0], ["Cs", "4h", 0, 0.1657, 0.5], ["Tl", "2d", 0, 0.5, 0.5], ["Cl", "4i", 0.2633, 0, 0.7444], ["Cl", "8j", 0.2394, 0.3406, 0.7409]], "relaxed_in": "r²SCAN+rVV10", "starting_structure": "a calculated one from the Alexandria database"}, "ground_state": {"method": "r²SCAN+rVV10", "program": "dft", "energy_above_hull_meV_per_atom": 44, "magnetic_order": "none"}, "notes_on_the_results": {"notes": ["Without the coupling, the conduction edge at the zone-boundary point k = (0, 0, 0.5) has three levels within 407 meV. With it, the second pair of levels there lies 806 meV higher than the first, and the third 1.08 eV higher. The closest fit to one threefold level has a split-off energy of 891 meV. That doesn't count as a value, since levels so far apart may be unrelated, and fit by chance.", "Without the coupling, the valence edge isn't a threefold level that lies clear of the other bands, so it gets no split-off energy."]}, "run_times": {"this_property": ["r²SCAN single point (12 atoms, 3×3×3 k-mesh): 9 s on 4 vCPUs (Intel Xeon).", "r²SCAN single point (12 atoms, 100 k-points): 12 s on 16 vCPUs (Intel Xeon).", "r²SCAN single point with band energies, 2 runs (12 atoms, 3×3×3 k-mesh): 7 s (bands at 75 k-points) and 9 s (bands at 44 k-points) on 16 vCPUs.", "r²SCAN single point with band energies (12 atoms, 3×3×3 k-mesh, bands at 17 k-points): 23 s on 4 vCPUs (Intel Xeon).", "r²SCAN+SOC single point with band energies (12 atoms, 3×3×3 k-mesh, with a search for the band edges over many further k-points): 22 s on 16 vCPUs (Intel Xeon).", "Together these used 15 vCPU-minutes."]}}